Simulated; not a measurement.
{"formula": "C11H11ClN2O6S", "space_group": "P-1", "property": "band gap", "method": {"name": "HSE06, without phonons or spin–orbit coupling, but for the values that name the coupling", "program": "dft", "known_error": "In our tests on crystals of molecules or rare-gas atoms, HSE06's gap was 2 to 4.6 eV narrower than our G₀W₀'s and 3.8 narrower than one measured band gap, though 0.3 above one edge of absorption."}, "notes": ["HSE06's band edges were sought on its k-mesh, at points where the ground state's bands lie at or near their edges, and where its own levels pointed to a narrower gap. So a place that symmetry doesn't fix is usually taken from those bands, and is only rough.", "Coordinates of k are in the reciprocal axes of the conventional cell."], "caution": "The crystal's structure or ground state is in some doubt; see the notes after the results.", "structure": {"cell": {"a": 5.465, "b": 7.503, "c": 15.888, "alpha": 81.82, "beta": 80.71, "gamma": 76.01}, "sites": [["C", "2i", -0.0288, 0.2358, 0.4663], ["C", "2i", 0.0896, 0.6897, 0.0684], ["C", "2i", 0.0861, 0.9199, 0.1603], ["C", "2i", 0.154, 0.7555, 0.6718], ["C", "2i", 0.1756, 0.8164, 0.5844], ["C", "2i", 0.1478, 0.9845, 0.8643], ["C", "2i", 0.1451, 0.2138, 0.9549], ["C", "2i", 0.1538, 0.4069, 0.3451], ["C", "2i", 0.141, 0.3477, 0.431], ["C", "2i", 0.2034, 0.755, 0.1263], ["C", "2i", 0.2664, 0.0502, 0.9207], ["H", "2i", -0.0475, 0.1913, 0.5345], ["H", "2i", 0.0188, 0.3998, 0.2324], ["H", "2i", 0.1838, 0.5616, 0.0419], ["H", "2i", 0.1752, 0.9705, 0.2056], ["H", "2i", 0.2328, 0.2656, 1], ["H", "2i", 0.3086, 0.9024, 0.5584], ["H", "2i", 0.273, 0.4979, 0.3121], ["H", "2i", 0.2568, 0.3908, 0.4699], ["H", "2i", 0.4155, 0.8908, 0.6941], ["H", "2i", 0.3848, 0.6785, 0.145], ["H", "2i", 0.4503, 0.9733, 0.9369], ["O", "2i", 0.1339, 0.6387, 0.8592], ["O", "2i", 0.1642, 0.212, 0.6525], ["O", "2i", 0.4028, 0.9372, 0.3458], ["O", "2i", 0.4127, 0.3125, 0.7378], ["O", "2i", 0.5145, 0.6306, 0.4132], ["O", "2i", 0.447, 0.2788, 0.1538], ["N", "2i", 0.009, 0.3541, 0.2963], ["N", "2i", 0.3038, 0.8005, 0.7232], ["S", "2i", 0.2936, 0.768, 0.8292], ["Cl", "2i", 0.413, 0.2415, 0.6579]], "relaxed_in": "r²SCAN+rVV10", "starting_structure": "a measured one from the Crystallography Open Database"}, "values": {"band_gap_eV": 4.24, "gap_type": "indirect", "valence_top_at": "zone-boundary point k = (0, 0.5, 0)", "conduction_bottom_at": "zone-boundary point k = (0.5, 0.5, 0)", "least_direct_gap_eV": 4.37, "least_direct_gap_at": "near k = (−0.11, 0.44, 0.06)", "band_gap_with_spin_orbit_eV": 4.24}, "ground_state": {"method": "r²SCAN+rVV10", "program": "dft", "energy_above_hull_meV_per_atom": 489, "band_gap_eV": 3.45, "magnetic_order": "none"}, "notes_on_the_results": {"notes": ["Spin–orbit coupling doesn't change the gap in r²SCAN on this structure, and so is taken not to change HSE06's.", "The remaining notes are on the crystal's structure and ground state.", "The crystal's relaxation moved far from the starting structure.", "Its volume ends 6% smaller than in the measured structure from which it began. The calculation leaves out thermal and zero-point expansion."]}, "run_times": {"this_property": ["HSE06 single point with band energies (64 atoms, 12 k-points, bands at 8 k-points): 44 s on 32 vCPUs (Intel Xeon).", "r²SCAN single point, 2 runs (64 atoms): 8 s (18 k-points) and 37 s (80 k-points) on 16 vCPUs.", "r²SCAN single point with band energies, 2 runs (64 atoms, 18 k-points): 25 s (bands at 61 k-points) and 32 s (bands at 72 k-points) on 16 vCPUs.", "r²SCAN+SOC single point with band energies (64 atoms, 18 k-points, with a search for the band edges over many further k-points): 34 s on 16 vCPUs (AMD EPYC).", "Together these used 60 vCPU-minutes.", "Of these, the runs added for a study of the band edges with spin–orbit coupling (methods run: r²SCAN, r²SCAN+SOC) used 36 vCPU-minutes.", "A calculation may also rest on runs that weren't added for it."]}}